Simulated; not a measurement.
{"formula": "C10H16Cl5Cu3N4Se2", "space_group": "C2/c", "property": "refractive index and optical absorption", "method": {"name": "r²SCAN+rVV10 by independent particles, moved to HSE06's gap, without excitons, local fields, phonons or spin–orbit coupling", "program": "dft", "known_error": "In our tests on 54 crystals with direct gaps over 1.2 eV, it missed the refractive index measured below the gap by 3% on average, while Abbe numbers were about a quarter too high, and absorption near the edge was often only half the measured."}, "notes": ["The onsets share the error of HSE06's gap. In our tests on 80 compounds of Cu or Ag, HSE06 missed the measured gap by 0.35 eV on average, and was usually too narrow.", "Coordinates of k are in the reciprocal axes of the conventional cell.", "The remaining notes are on the crystal's structure and ground state.", "r²SCAN binds monovalent Cu in halides too weakly against divalent Cu and the metal, by 0.3 to 0.5 eV for each Cu atom in our tests against measurement. So it makes the real CuCl, CuBr and CuI unstable, and halides with less Cu too stable.", "r²SCAN+rVV10 puts Cu's and Ag's filled d levels too high, so such a compound's gap is typically 0.6 to 1.1 eV too narrow, and can close."], "caution": "Some of these results are doubtful; see the notes after them.", "structure": {"cell": {"a": 12.184, "b": 12.176, "c": 13.733, "beta": 108.87}, "sites": [["N", "8f", 0.1527, 0.2237, 0.3014], ["N", "8f", 0.1771, 0.1284, 0.1765], ["H", "8f", 0.0352, 0.2935, 0.3667], ["H", "8f", 0.1222, 0.1839, 0.4378], ["H", "8f", 0.1384, 0.0662, 0.0289], ["H", "8f", 0.1344, 0.0315, 0.6242], ["H", "8f", 0.1827, 0.3169, 0.4349], ["H", "8f", 0.1953, 0.3818, 0.2548], ["H", "8f", 0.2282, 0.2603, 0.0969], ["H", "8f", 0.2294, 0.4819, 0.8822], ["Cu", "4e", 0, 0.7483, 0.25], ["Cu", "8f", 0.0009, 0.4316, 0.9081], ["C", "8f", 0.1212, 0.2561, 0.3909], ["C", "8f", 0.1464, 0.1212, 0.2622], ["C", "8f", 0.1805, 0.0389, 0.1076], ["C", "8f", 0.1881, 0.295, 0.2402], ["C", "8f", 0.2036, 0.2352, 0.162], ["Se", "8f", 0.0994, 0.0067, 0.8141], ["Cl", "4e", 0, 0.502, 0.25], ["Cl", "8f", 0.0062, 0.239, 0.9067], ["Cl", "8f", 0.152, 0.4988, 0.5462]], "relaxed_in": "r²SCAN+rVV10", "starting_structure": "a measured one from the Crystallography Open Database"}, "values": {"refractive_index_at_long_wavelengths": 2.16, "electronic_permittivity": 4.77, "refractive_index_at_589_nm": 1.7, "refractive_index_at_589_nm_by_polarisation": {"at 36° from a": 1.14, "along b": 1.94, "at 17° from c": 2.03}, "birefringence_at_long_wavelengths": 0.743, "birefringence_at_589_nm": 0.886, "abbe_number": null, "onset_of_direct_absorption_at_1_per_μm_eV": 1.71, "onset_above_band_gap_eV": 0.03, "onset_of_direct_absorption_at_10_per_μm_eV": 1.72, "direct_absorption_at_589_nm_per_μm": 23, "efficiency_of_an_ideal_solar_cell_0.5_μm_thick_by_direct_absorption_percent": 27.6}, "ground_state": {"method": "r²SCAN+rVV10", "program": "dft", "energy_above_hull_meV_per_atom": 262, "magnetic_order": "none"}, "notes_on_the_results": {"notes": ["Every transition is moved up by 0.96 eV, which makes the least direct gap 1.71 eV, as in HSE06. The band gap in HSE06 is 1.68 eV, and without phonons nothing is absorbed between the two.", "The transition across r²SCAN+rVV10's least direct gap, at the zone-boundary point k = (0.5, 0.5, 0), is weak: its Kane energy 2|p|²/m is 0.69 eV, as a mean over polarisations. The first transition at that point whose mean Kane energy is 1 eV or more lies 2.65 eV higher. But absorption is strong just above that gap, so the transition across the least direct gap doesn't describe the edge.", "Some polarisation reaches 1 per μm at 1.71 eV, and at 1.97 eV all of them do, a spread of 0.25 eV. The first polarisation lies at 33° from a and the last along b, 90° apart.", "Up to 9 eV, the mean ε₂, smoothed by 0.1 eV, has 6 peaks, of which the lowest in energy and the most prominent are 9.5 at 1.8 eV, 2.1 at 4.7 eV, 2.1 at 5.4 eV and 3.1 at 7.1 eV.", "Light of 589 nm lies above the direct gap, so the index there is the real part of a complex one, which we haven't tested and which can change fast with the wavelength. The mean index doesn't rise from 656 nm to 486, where it is 2.41 and 1.56, so it has no Abbe number.", "The mean indices, the absorption, its onsets and the efficiency are from n and k averaged over the three principal polarisations, whose permittivities are the eigenvalues of the complex tensor. The electronic permittivity is the mean of those eigenvalues in the static limit, and so needn't be the mean index squared. At 589 nm the three polarisations have indices of 1.14, 1.94 and 2.03, and coefficients 4πk/λ of 64, 2.9 and 1.6 per μm. The onsets that are given for single polarisations are for linear ones, which needn't be these. Where the polarisations differ much, a real film or powder can be far from their mean, depending on its grains' size and orientation. For the first polarisation, ε₁ is negative, and a flat face would reflect 66% of the light, so the coefficient says how fast light dies away inside the crystal, and not how much of a beam is absorbed. Strong transitions at lower photon energies push at least one polarisation's ε₁ near or below zero there. Local fields and those transitions' lifetimes would move and weaken that resonance, so the values at this wavelength are only rough.", "Sunlight (AM1.5G) offers 23.0 mA/cm² above the band gap of 1.68 eV, of which a film 500 nm thick on a mirror, with no reflection at its front, absorbs 21.7. With only the radiative loss of a perfect absorber with that gap, a film's efficiency would be 27.6%. That is as uncertain as the absorption near the edge.", "The shift exceeds the gap that it corrects, so the strength of the absorption near the edge is uncertain. Local fields would lower the index and the absorption most for light polarised perpendicular to its chains."]}, "run_times": {"this_property": ["HSE06 single point with band energies (80 atoms, 9 k-points, bands at 7 k-points): 56 s on 32 vCPUs (AMD EPYC).", "r²SCAN+rVV10 single point with independent-particle optics (80 atoms, 36 k-points, 18-point k-mesh for the optics, 416 bands, k·p interpolation between the k-points): 95 s on 16 vCPUs (AMD EPYC).", "r²SCAN+rVV10 single point with independent-particle optics (80 atoms, 36 k-points, 1 k-point for the optics, 98 empty bands): 70 s on 16 vCPUs (AMD EPYC).", "Together these used 74 vCPU-minutes."]}}